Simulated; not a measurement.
{"property": "XPS core-level shifts at a defect", "host": "β-Si₃N₄", "formula": "Si3N4", "space_group": "P6_3/m", "defect": "an interstitial H next to an interstitial O", "symbol": "H_i–O_i(+1)", "charge": 1, "series": ["Core-level shifts of O in β-Si₃N₄", "Core-level shifts of the host's atoms around an interstitial guest next to an interstitial H in β-Si₃N₄"], "method": "Every value is calculated by DFT, and not measured, in the plane-wave PAW program VASP 6.6.1. The cell has 168 sites, on a lattice from r²SCAN in our DFT code, with one mean-value k-point, a cutoff of 410 eV and the PAW files H, N, O and Si_GW. The start is the lowest state of this charge in an earlier search of many sites, shapes and spins, in r²SCAN and HSE06. Its relaxation is in the meta-GGA r²SCAN, as a closed shell. That state's bonds, charges and core levels are used to choose at most three atoms, within 5.5 Å of the defect. On that structure, r²SCAN, the screened hybrid HSE06 and the GGA PBEsol give each one's binding energy as the difference of two total energies (ΔSCF), without and with a whole core hole. Its electron leaves the cell, the valence electrons relax, and the atoms and the other core electrons are held. The hole has no spin, and there is no spin–orbit coupling. Such an energy holds a constant of the PAW file, so only its shift is given, from a reference in the same supercell. Our own code aligns each cell with the perfect one by its far atoms' core levels, and takes out the potential of a charged defect's images, as Kumagai and Oba's point charges (Phys. Rev. B 89, 195205) in the crystal's calculated static permittivity. Bader charges are from critic2, with the smooth valence density summed in the whole density's basins, so they can differ from all-electron ones. The warm-ups start from neutral atoms' density, which in a charged cell draws a harmless warning from VASP's mixer (BRMIX).", "definitions": "A positive shift is to a higher binding energy. It's that between two peaks of one sample, with one Fermi level, in the limit of few defects. A defect that moves the Fermi level also moves all the peaks together, which isn't counted. A charged defect's own potential is counted, with no screening by free carriers or by a nearby defect of the other sign. The initial-state part is from the Kohn–Sham core level in the ground state, and the screening part is the rest, which is negative where the electrons screen the hole better than at the reference. The final state is the one that an SCF with a closed shell reached, and there are no satellites, widths or intensities. Few atoms lie beside a dilute defect, so a shift doesn't show that its peak could be seen. A small v is a vacancy.", "lab_check": "This method missed its lab check, whose mark was a mean miss of 25%. On 36 shifts of a host's atom with one or two known bonds changed, r²SCAN's mean miss was 0.63 eV, or 56% of the measured shifts' mean size (59% in HSE06 and 52% in PBEsol). Of the 34 that were measured at 0.3 eV or more, it gave 33 the right sign and 1 almost no shift, but it gave the smaller shift of Si–H in silicon the wrong sign. All are lines of O, C, Si, Ge or As, so no metal's line was checked, and none was measured at a lone defect in a bulk crystal. They are of the same bond at a surface, at an interface or in a film, where its strain, screening and charge differ. Our shift was too large in 13 of the 14 where our defect was charged (mostly O–H), and too small in 15 of the 22 where it was neutral. On 6 shifts between two forms of a guest, mostly in heavily doped or implanted samples, r²SCAN's mean miss was 2.55 eV (89%), with every sign right. Most of that miss is from two shifts in SiO₂ between forms of opposite charge, which it made about 2.5 times too large.", "known_error": "In our tests in r²SCAN, a cell about twice as large moved 35 shifts at 16 charged defects by a mean 0.02 eV (1.5% of their mean size) and at most 0.08, and 12 shifts at 6 neutral ones by a mean 0.04 eV (6%) and at most 0.15, at a deep defect in silicon. A cutoff of 600 eV with harder PAW files for the light elements moved 20 shifts by a mean 0.01 eV (0.7%). Like atoms' core levels in the perfect cells differ by up to 0.04 eV, and mostly by under 0.01, so a shift of under 0.1 eV means little. Searching 61 defects again, with three times the random moves, found a lower state at 7 of their 183 stable charges (4%).", "notes": ["H has no core level.", "In our tests on a few gas molecules, the frozen core of this PAW file for Si made Si 2p shifts about 10% larger than all-electron ΔSCF's in PySCF with bonds to F or Cl, and about 20% with bonds to O."], "lines": [{"line": "O 1s", "atom": "O1", "which": "the defect's own O", "neighbours_in_r²SCAN": "1 H at 0.98 Å and 1 N at 1.49 Å", "Bader_charge_in_r²SCAN_e": -0.84, "against": "the line of O_N(+1) in the same crystal", "note": "With the hole the lowest empty level lies only 0.17 eV in PBEsol above the highest filled one, at this k-point. So some charge may have fallen towards that hole, or another final state may lie close by, and this shift is less sure.", "shift_eV": {"r²SCAN": 0.08, "HSE06": 0.28, "PBEsol": 0.01}, "agreement_between_methods": "The three methods don't settle the sign, as at least one is within 0.1 eV of zero. They span 0.27 eV, or 219% of their mean size.", "parts_in_r²SCAN_eV": {"initial_state": 0.14, "screening": -0.06}, "alignment_and_images_included_in_r²SCAN_eV": 0.06, "reference_sites_in_r²SCAN": [{"neighbours": "3 Si at 1.80 Å", "Bader_charge_e": -1.69}]}, {"line": "N 1s", "atom": "N3", "which": "the N whose bonds the defect changes most, or one of several such, which is on or near a site of its own, 1.5 Å from the nearest part of the defect", "neighbours_in_r²SCAN": "1 O at 1.49 Å and 3 Si at 1.88 to 1.89 Å", "Bader_charge_in_r²SCAN_e": -1.45, "against": "the line of N on the same kind of site in the perfect crystal", "note": "With the hole the lowest empty level lies only 0.14 eV in PBEsol above the highest filled one, at this k-point. So some charge may have fallen towards that hole, or another final state may lie close by, and this shift is less sure.", "shift_eV": {"r²SCAN": 3.8, "HSE06": 3.93, "PBEsol": 3.64}, "shift_from_the_mean_line_of_all_its_sites_eV": {"r²SCAN": 3.9, "HSE06": 4.03, "PBEsol": 3.74}, "agreement_between_methods": "The three methods agree on the sign. They span 0.29 eV, or 8% of their mean size.", "parts_in_r²SCAN_eV": {"initial_state": 4.05, "screening": -0.25}, "alignment_and_images_included_in_r²SCAN_eV": 0.48, "reference_sites_in_r²SCAN": [{"is_this_atom's": true, "share": 0.75, "neighbours": "3 Si at 1.73 to 1.74 Å", "Bader_charge_e": -2.31, "shift_from_the_mean_eV": 0.1}, {"share": 0.25, "neighbours": "3 Si at 1.73 Å", "Bader_charge_e": -2.31, "shift_from_the_mean_eV": -0.3}]}, {"line": "Si 2p", "atom": "Si5", "which": "of the Si at and around the defect, the one with the largest initial-state shift, which is on or near a site of its own, 2.4 Å from the nearest part of the defect", "neighbours_in_r²SCAN": "4 N at 1.69 to 1.89 Å", "Bader_charge_in_r²SCAN_e": 3.06, "against": "the line of Si in the perfect crystal", "shift_eV": {"r²SCAN": 1.03, "HSE06": 1.07, "PBEsol": 0.98}, "agreement_between_methods": "The three methods agree on the sign. They span 0.09 eV, or 9% of their mean size.", "parts_in_r²SCAN_eV": {"initial_state": 1.1, "screening": -0.07}, "alignment_and_images_included_in_r²SCAN_eV": 0.47, "reference_sites_in_r²SCAN": [{"neighbours": "4 N at 1.73 to 1.74 Å", "Bader_charge_e": 3.08}]}], "structure_in_r²SCAN": {"shape": "One O lies between the sites, with 1 H at 0.98 Å and 1 N at 1.49 Å. One H lies between the sites, with 1 O at 0.98 Å and 2 N at 1.97 to 2.00 Å. Those two atoms are 0.98 Å apart.", "largest_force_eV_per_Å": 0.03, "triplet_above_the_closed_shell_at_this_structure_and_k_point_eV": 4.28, "nearest_and_most_shifted_atoms": {"columns": "atom, x, y and z (Å from the defect's middle), Bader charge (e), and initial-state shift (eV; N 1s, O 1s and Si 2p) from its own site in the perfect crystal, or for one of the defect's own atoms from its reference", "rows": ["O1 -0.286 0.025 -0.400 -0.84 +0.14", "H2 0.286 -0.025 0.400 +0.65 –", "N3 -1.064 -1.243 -0.348 -1.45 +4.05", "N4 1.210 -1.657 1.098 -2.30 +0.90", "Si5 0.525 -2.267 -0.372 +3.06 +1.10", "N6 2.583 0.302 -0.351 -2.31 +0.50", "Si7 2.649 -0.640 1.106 +3.08 +0.52", "Si8 -2.086 -0.964 -1.898 +3.06 +0.95", "N9 -2.294 0.731 -1.827 -2.29 +0.47", "Si10 -2.264 1.673 -0.355 +3.09 +0.56", "Si11 -2.104 -0.969 1.188 +3.06 +0.94", "N12 -2.291 0.730 1.121 -2.30 +0.52", "N13 1.244 -1.721 -1.825 -2.30 +0.57", "N14 -0.876 2.713 -0.354 -2.30 +0.36", "N15 1.528 2.458 1.094 -2.31 +0.46", "N16 -1.191 -1.442 2.561 -2.31 +0.71", "N17 0.166 -3.914 -0.349 -2.31 +0.75", "N18 -3.621 -1.693 -1.784 -2.30 +0.72", "N19 -3.635 -1.695 1.079 -2.31 +0.72"]}, "references": {"O_N(+1)": "One O lies on a 3-fold site of N, with 3 Si at 1.80 Å. The site of N that holds O is of kind 2 of 2, which has 3 Si at 1.73 Å in the perfect crystal."}, "primitive_cell_Å": ["0.0000 0.0000 -2.9061", "3.8027 -6.5865 0.0000", "-7.6055 0.0000 0.0000"], "supercell_matrix": [[0, 2, 1], [0, 1, -1], [-4, -1, 0]], "nearest_image_Å": 13.2}, "run_times": ["r²SCAN relaxation in VASP, with core levels and a triplet's single point, 2 runs (168 to 170 atoms): 621 to 676 s each on 16 vCPUs (AMD EPYC, Intel Xeon).", "r²SCAN relaxation of the perfect cell in VASP, with core levels and Bader charges (168 atoms): 447 s on 16 vCPUs (AMD EPYC).", "r²SCAN single point in VASP, and its Bader charges in critic2, 3 runs (168 to 170 atoms): 265 to 712 s each on 16 vCPUs (AMD EPYC).", "r²SCAN single points without a core hole and with each, in VASP, from a semilocal warm-up, 4 runs (168 to 170 atoms): 317 to 740 s each on 16 vCPUs (AMD EPYC, Intel Xeon).", "HSE06 single point without a core hole, in VASP, from a semilocal warm-up, 3 runs (168 to 170 atoms): 684 to 1,069 s each on 16 vCPUs (AMD EPYC, Intel Xeon).", "HSE06 single point with a core hole, in VASP, from a semilocal warm-up, 7 runs (168 to 170 atoms): 758 to 1,429 s each on 16 vCPUs (AMD EPYC, Intel Xeon).", "PBEsol single points without a core hole and with each, in VASP, from a semilocal warm-up, 4 runs (168 to 170 atoms): 148 to 465 s each on 16 vCPUs (AMD EPYC, Intel Xeon).", "PBEsol single point without a core hole, in VASP, from a semilocal warm-up (168 atoms): 168 s on 16 vCPUs (AMD EPYC)."]}